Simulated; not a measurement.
{"formula": "Cu2CdSiTe2Se2", "space_group": "Fmm2", "property": "point defect", "of": {"defect": "Se vacancy"}, "method": {"name": "r²SCAN+rVV10 supercell at one k-point, searched from several starting structures in PBEsol, corrected for its size, and set against HSE06's band edges", "program": "VASP 6.6.1, with our DFT code for the band edges and the permittivity, and pydefect 0.10.1 for the correction", "known_error": "Seven anion vacancies' levels were 0.6 eV from measured ones on average; formation energies were 0.5 eV off for Schottky and Frenkel pairs, nearly all in halides, and a like calculation of neutral oxygen vacancies was 0.8 eV off."}, "notes": ["Charges from +2 to −4 were calculated, in a supercell of 48 atoms whose images lie 11.0 Å apart. There, at one mean-value k-point, away from Γ, VASP relaxed 21 defect structures with PBEsol, and then, with r²SCAN+rVV10, the best at each charge that the defect held. A relaxation stops, often at its first step in the second functional, once it is predicted to gain under 4 meV more in the first or 8 meV in the second, and that gain is counted. One that runs out of steps may have up to 50 meV left. The size correction (after Kumagai and Oba) uses a static permittivity of 11.5 to 12.5 by axis.", "The remaining notes are on the crystal's structure and ground state.", "r²SCAN+rVV10 puts Cu's and Ag's filled d levels too high, so such a compound's gap is typically 0.6 to 1.1 eV too narrow, and can close."], "caution": "Some of these results are doubtful; see the notes after them.", "structure": {"cell": {"a": 8.347, "b": 8.419, "c": 11.27}, "sites": [["Cu", "8b", 0.25, 0.25, 0], ["Cd", "4a", 0, 0, 0.2271], ["Si", "4a", 0, 0, 0.7296], ["Te", "8c", 0, 0.2308, 0.8715], ["Se", "8d", 0.2215, 0, 0.6047]], "relaxed_in": "r²SCAN+rVV10", "starting_structure": "a calculated one from the Open Quantum Materials Database"}, "values": {"host_band_gap_eV": 1.18, "stable_charges": null, "transition_levels": [{"charges": "0/-1", "above_valence_band_eV": null, "below_conduction_band_eV": null}, {"charges": "-1/-2", "above_valence_band_eV": null, "below_conduction_band_eV": null}], "formation_energy_with_fermi_level_at_valence_band_top_eV": {"+2": 2.74, "0": 1.99, "-1": null, "-2": 3.89, "-3": 5.49, "-4": 6.99}, "formation_energy_with_fermi_level_in_mid_gap_eV": null, "growth_for_these_energies": {"favours_the_defect": "most", "chemical_potentials_from_elements_at_0_K_eV": {"Se": -0.6}, "in_equilibrium_with": ["the phases into which the crystal would decompose, in its place", "solid CdTe from the Materials Project", "solid Cu₄Si from our own calculations", "solid Cu₇Te₄ from OQMD", "solid SiSe₂ (structure by analogy)", "solid Cd₄SiSe₆ from the Materials Project"]}, "unpaired_electrons": {"0": 0, "-1": 1, "-2": 0}}, "ground_state": {"method": "r²SCAN+rVV10", "program": "our DFT code", "energy_above_hull_meV_per_atom": 32, "magnetic_order": "none"}, "notes_on_the_results": {"notes": ["Aligned by the mean electrostatic potential, HSE06's valence-band top lies 0.47 eV below r²SCAN+rVV10's, and its conduction-band bottom 0.14 eV above r²SCAN+rVV10's, whose gap is 0.57 eV with the supercell's settings. These values leave out spin–orbit coupling, which narrows the ground state's gap by 0.09 eV. Unless it is said below, a deep level stays put while those edges move, so its depth changes by that edge's shift.", "No positive state was found to be stable in the gap (though the crossing (+2/0) lies only 0.38 eV inside the valence band).", "At a charge of 0, one Cd atom nearby moves 1.4 Å towards the site, and then has 1 Si at 2.66 Å and 2 Te at 2.98 Å. At a charge of −2, one Cu atom nearby moves 2.0 Å, into the empty site, and then has 1 Si at 2.27 Å, 1 Cu at 2.48 Å and 1 Cd at 2.59 Å.", "At a charge of −4 it or the atoms near it can rearrange, but the best such structure that was found misses being stable by 0.74 eV where it comes nearest: one Cu atom nearby moves 2.5 Å, into the empty site, and then has 1 Si at 2.20 Å, 1 Cu at 2.37 Å, 1 Cd at 2.53 Å and 1 Te at 2.60 Å.", "These energies put the crystal 32 meV per atom above its competing phases of other formulas, so it is taken as level with them, which narrows the chemical potentials' range or fixes them.", "The following capture's numbers are only for information, and aren't settled, since the energy of one of its two charges isn't. At a charge of −2 the defect can capture a hole from the valence-band top, which frees 0.76 eV. Its luminescence isn't settled, since with the atoms held the charge of −1 came out below its relaxed state, so these numbers are only for information. The relaxation is −0.18 eV within the cell, and −0.14 eV with the correction for its size, which would put the emission's peak at 0.90 eV. This capture is at the level (−1/−2), 0.76 eV above the valence-band top and 0.42 eV below the conduction-band bottom. That isn't among the levels above, since the state at a charge of −1 misses being stable by 0.19 eV where it comes nearest. In that state, with one unpaired electron and 36% of the atoms' spin on one Cd and one Si, one Cd atom nearby moves 1.8 Å towards the site, and then has 2 Cu at 2.70 to 3.21 Å and 1 Si at 2.78 Å.", "At a charge of −1 the search missed a lower structure, that of the next charge, so its energy and levels aren't settled. That charge may be the lowest in mid-gap, so the energy there isn't settled.", "These numbers aren't settled, and are only for information. The charges that came out stable are 0 and −2. With the Fermi level at the valence-band top, the formation energy came out at 3.13 eV at a charge of −1. Counted from the valence-band top, the runs put the level (0/−2) at 0.95 eV. In mid-gap the formation energy came out at 1.99 eV.", "At a charge of +2, where it isn't stable, the last carriers may be the band's own, which only so small a cell holds near the defect. The size correction reaches 2.2 eV, so the energy at a charge of −4 is less sure. At a charge of −2 it has in effect become Cu on Se's site beside a vacancy of Cu. No barrier to that change was calculated, so a plain vacancy may persist, with other levels. Only the nearest neighbours are listed, so longer bonds may be left out."]}, "run_times": {"this_property": ["Our DFT code, r²SCAN single point, 2 runs (8 atoms): 12 s (4×4×4 k-mesh) and 23 s (200 k-points) on 4 vCPUs (AMD EPYC).", "Our DFT code, r²SCAN single point with band energies, 4 runs (8 atoms): from 16 s (5×5×5 k-mesh, bands at 4 k-points) to 46 s (128 k-points, bands at 110 k-points) on 4 vCPUs (AMD EPYC), summing to 99 s.", "Our DFT code, HSE06 single point with band energies (8 atoms, 75 k-points, bands at 1 k-point): 63 s on 16 vCPUs (AMD EPYC).", "Our DFT code, r²SCAN DFPT Γ-point phonons, permittivity and Born charges with their ground state (8 atoms, 200 k-points, further k-points of its own for the field's response): 97 s on 16 vCPUs (AMD EPYC).", "pydefect, finite-size charge corrections, 25 runs: 2 to 3 s each on 4 vCPUs (AMD EPYC), summing to 58 s.", "Its runs, timed or not, include those on the perfect crystal, and any on an element, but not those behind its hull of competing phases."]}}